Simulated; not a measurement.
{"formula": "MnAuSn", "space_group": "F-43m", "property": "optical response and colour of a metal", "method": {"name": "r²SCAN", "program": "dft", "known_error": "In our tests on 21 metals, its reflectance near 633 nm missed the measured one by 4 percentage points in the median, but by 19 to 28 in copper, TiN and AuAl₂, and in an earlier test by 38 in VN."}, "notes": ["The spectrum is that of independent particles, without local fields or spin–orbit coupling. The free electrons' damping isn't calculated, but taken as 0.1 eV. The transitions between bands are smeared by 0.1 eV, and their lifetimes, which would smooth peaks and dips, are left out.", "A reflectance is a flat surface's at normal incidence, and the colour is that of its mirror reflection in daylight. They and ε are means over polarisations. The film is free-standing and has that mean ε, and the sunlight is AM1.5G. The sphere is far smaller than the wavelength, and a value for a range is a mean over photon energy. The dip is the lowest clear local minimum from 390 to 750 nm, and its place is only rough.", "r²SCAN puts the filled d bands of Au too high, so any transitions from them begin too low, in a true metal by some tenths of an eV. These are the figures of the magnetic order that is given, and can change much with that order. The plasma energy and colour can be far off if the moments are false.", "The lowest plasmon is taken as the first energy at which ε₁ rises through zero with an ε₂ under 2, or under 5 if that zero is sharp. The strongest peak of energy loss can lie far higher. Over 8 eV ε₁ often grazes zero, so the plasmon can be many eV wide, and another zero could have counted. Its energy hasn't been tested against measurement.", "The remaining notes are on the crystal's structure and ground state.", "r²SCAN can give a metal moments that are too large, or that the real one lacks, and can choose the wrong order.", "r²SCAN's large moments on Mn made several metals' volumes over 5% too large in our tests."], "values": {"unscreened_plasma_energy_of_free_electrons_eV": 5.86, "lowest_plasmon_eV": 12.76, "interband_onset_eV": null, "reflectance_percent": {"450 nm": 46, "550 nm": 39, "633 nm": 35, "650 nm": 34}, "permittivity_at_633_nm": {"ε1": 4.4, "ε2": 9.3}, "dip_in_reflectance": {"wavelength_nm": 680, "reflectance_percent": 34}, "interband_ε2": {"0.5 eV": 14, "0.75 eV": 24, "1 eV": 19, "1.25 eV": 8.6, "1.5 eV": 5.7, "2 eV": 9.3, "3 eV": 13, "5 eV": 7.7}, "colour_CIELAB": {"L*": 69, "a*": -1, "b*": -6, "C*": 7}, "sunlight_absorbed_by_an_opaque_piece_percent": 44, "daylight_through_a_10_nm_film_percent": 36, "absorption_of_a_small_sphere_in_water_um2_per_um3": {"400 to 700 nm": 15, "700 to 1350 nm": 11}, "mean_interband_ε2_from_800_to_2500_nm": 14}, "structure": {"cell": {"a": 6.344}, "sites": [["Mn", "4a", 0, 0, 0], ["Au", "4c", 0.25, 0.25, 0.25], ["Sn", "4b", 0.5, 0.5, 0.5]], "relaxed_in": "r²SCAN", "starting_structure": "a calculated one from the Materials Project"}, "ground_state": {"method": "r²SCAN", "program": "dft", "energy_above_hull_meV_per_atom": 0, "magnetic_order": "ferromagnetic"}, "notes_on_the_results": {"notes": ["The mean ε₁ first rises through zero at 1.70 eV, but with an ε₂ of 7.2 that is too damped to count as a plasmon. The lowest zero that is sharp, or has little loss, is the plasmon at 12.76 eV.", "Up to 8 eV, the mean ε₂ of the transitions between bands has local peaks of 25 at 0.8 eV and 18 at 3.5 eV. It is already over 1 at 0.3 eV, the lowest energy that is looked at, so no onset is given. A clear window, in which it stays under 1 just above the plasmon, is looked for only where the plasmon lies under 5 eV.", "Between 0.5 and 5 eV, a small sphere of it in water absorbs with its most prominent peak at 1.56 eV, where its cross-section for each volume is 25 μm² per μm³ and ε is −3.5 + 6.8i. By 5 eV that cross-section has risen further, to 69. The sphere's plasmon needs ε₁ near −3.5 and a small ε₂."]}, "run_times": {"this_property": ["r²SCAN single point with independent-particle optics (3 atoms, 15×15×15 k-mesh, 24 empty bands, spin-polarised): 3.2 min on 4 vCPUs (AMD EPYC)."]}}